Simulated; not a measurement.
{"formula": "LaNiBi2", "space_group": "P4/nmm", "property": "plasma frequency and Fermi velocity", "method": {"name": "r²SCAN+rVV10", "program": "The DFT code and BoltzTraP2 26.3.1", "known_error": "In our tests on 28 metals, its plasma frequencies missed the measured ones by 13% in the median and were mostly too high, most of all in the magnets Fe and FeSn, at 1.7 and 2.6 times the measured."}, "notes": ["BoltzTraP2 interpolated the bands from 11745 irreducible k-points. The sums over the Fermi surface are at 300 K, without spin–orbit coupling. The plasma frequency is Drude's, unscreened. All electrons are taken to have one mean free path λ, which isn't calculated. Correlations that make electrons heavier are left out."], "values": {"plasma_frequency_eV": 3.96, "rms_fermi_velocity_1e5_m_per_s": 4.88, "resistivity_times_mean_free_path_1e-16_ohm_m2": 17.8, "lowest_plasma_frequency_eV": 2.18, "highest_plasma_frequency_eV": 4.6, "resistivity_times_mean_free_path_along_best_axis_1e-16_ohm_m2": 13.7, "resistivity_times_mean_free_path_along_worst_axis_1e-16_ohm_m2": 44.9}, "structure": {"origin_choice": 2, "cell": {"a": 4.564, "c": 9.932}, "sites": [["La", "2c", 0.25, 0.25, 0.2319], ["Ni", "2a", 0.75, 0.25, 0], ["Bi", "2b", 0.75, 0.25, 0.5], ["Bi", "2c", 0.25, 0.25, 0.8673]], "relaxed_in": "r²SCAN+rVV10", "starting_structure": "a calculated one from the Open Quantum Materials Database"}, "ground_state": {"method": "r²SCAN+rVV10", "program": "dft", "energy_above_hull_meV_per_atom": 25, "magnetic_order": "none"}, "notes_on_the_results": {"notes": ["The plasma frequency is 4.60 eV in the ab plane and 2.18 along c, with a root mean square of 3.96. On their own k-mesh, these sums have 0.65 states per eV and atom at the Fermi level.", "The resistivity times λ is 13.7 × 10⁻¹⁶ Ω m² in the ab plane and 44.9 along c, with a harmonic mean of 17.8."]}, "run_times": {"this_property": ["r²SCAN+rVV10 single point with band energies (8 atoms, 216 k-points, bands at 50 k-points): 20 s on 4 vCPUs (AMD EPYC).", "r²SCAN+rVV10 single point with band energies, 20 runs (8 atoms, 216 k-points): from 8 s (bands at 105 k-points) to 46 s (bands at 1,678 k-points) on 16 vCPUs (AMD EPYC), summing to 9.9 min.", "BoltzTraP2, band interpolation and Boltzmann transport, 5 runs (8 atoms, 6 bands): from 5 s (105 irreducible k-points) to 24 s (1,575 irreducible k-points) on 4 vCPUs (AMD EPYC), summing to 51 s.", "BoltzTraP2, band interpolation and Boltzmann transport, 2 runs (8 atoms, 6 bands): 85 s (4,389 irreducible k-points) and 13 min (11,745 irreducible k-points) on 32 vCPUs.", "Together these used 10 vCPU-hours."]}}